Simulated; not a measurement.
{"formula": "YMg14Hf", "space_group": "Amm2", "property": "electric field gradients and quadrupole couplings", "method": {"name": "r²SCAN", "program": "dft", "known_error": "In our tests on 74 crystals, 83 quadrupole couplings of various elements lay typically 10% from the measured ones, and within 25% four times in five, though small ones can be far off."}, "notes": ["The gradients are for atoms at rest. Vzz is the tensor's principal value of largest size. A coupling is the size of eQVzz/h, for the isotope's tabulated quadrupole moment Q (Stone, IAEA, INDC(NDS)-0833, 2021). A site's number counts its element's sites in the structure's order.", "Spin–orbit coupling is left out, which can move the gradients at and beside Hf. In our tests it moved some heavy elements' by next to nothing, and Bi's in Bi₂Se₃ by over half."], "caution": "Some of these results are doubtful; see the notes after them.", "structure": {"cell": {"a": 10.319, "b": 6.406, "c": 11.275}, "sites": [["Y", "2a", 0, 0, 0], ["Mg", "2b", 0.5, 0, 0.0022], ["Mg", "2b", 0.5, 0, 0.503], ["Mg", "4c", 0.2436, 0, 0.343], ["Mg", "4c", 0.2552, 0, 0.8338], ["Mg", "4d", 0, 0.2468, 0.2524], ["Mg", "4e", 0.5, 0.2467, 0.254], ["Mg", "8f", 0.2536, 0.2471, 0.588], ["Hf", "2a", 0, 0, 0.5132]], "relaxed_in": "r²SCAN", "starting_structure": "a calculated one from the Alexandria database"}, "values": {"sites": {"Y": {"Vzz_1e21_V_per_m2": null}, "Mg1": {"Vzz_1e21_V_per_m2": -0.33, "asymmetry": 0.73, "Vzz_axis": "along b (towards a neighbouring Mg)", "isotope": "25Mg", "quadrupole_coupling_size_MHz": 1.6, "highest_NQR_line_MHz": 0.442}, "Mg2": {"Vzz_1e21_V_per_m2": -0.41, "asymmetry": 0.73, "Vzz_axis": "along b (towards a neighbouring Mg)", "isotope": "25Mg", "quadrupole_coupling_size_MHz": 1.96, "highest_NQR_line_MHz": 0.542}, "Mg3": {"Vzz_1e21_V_per_m2": -0.63, "asymmetry": 0.1, "Vzz_axis": "towards a neighbouring Hf", "isotope": "25Mg", "quadrupole_coupling_size_MHz": 3.04, "highest_NQR_line_MHz": 0.911}, "Mg4": {"Vzz_1e21_V_per_m2": -0.45, "asymmetry": 0.35, "Vzz_axis": "towards a neighbouring Y", "isotope": "25Mg", "quadrupole_coupling_size_MHz": 2.15, "highest_NQR_line_MHz": 0.63}, "Mg5": {"Vzz_1e21_V_per_m2": -1.54, "asymmetry": 0.5, "Vzz_axis": "at 65° to its shortest bond (to Mg)", "isotope": "25Mg", "quadrupole_coupling_size_MHz": 7.41, "highest_NQR_line_MHz": 2.13}, "Mg6": {"Vzz_1e21_V_per_m2": -0.41, "asymmetry": 0.72, "Vzz_axis": "along a", "isotope": "25Mg", "quadrupole_coupling_size_MHz": 1.97, "highest_NQR_line_MHz": 0.545}, "Mg7": {"Vzz_1e21_V_per_m2": -0.64, "asymmetry": 0.87, "Vzz_axis": "at 60° to its shortest bond (to Mg)", "isotope": "25Mg", "quadrupole_coupling_size_MHz": 3.07, "highest_NQR_line_MHz": 0.829}, "Hf": {"Vzz_1e21_V_per_m2": -1.47, "asymmetry": 0.76, "isotope": "177Hf", "quadrupole_coupling_size_MHz": 120, "highest_NQR_line_MHz": 24.1}}}, "ground_state": {"method": "r²SCAN", "program": "dft", "energy_above_hull_meV_per_atom": 79, "magnetic_order": "none"}, "notes_on_the_results": {"notes": ["In 10²¹ V/m², Vzz comes out as +1.63 (asymmetry 0.23) at Y. That isn't given as a value, since it changes much with the k-points.", "At Mg1, a coarser mesh of k-points changes the gradient by 7%.", "At Mg6, a coarser mesh of k-points changes the gradient by 6%.", "At Hf, a coarser mesh of k-points may change the gradient by up to a quarter, or by 0.04 × 10²¹ V/m² where it is small.", "Where the asymmetry is near 1, Vzz's sign and axis say little.", "The remaining notes are on the crystal's structure and ground state.", "Learned potentials relaxed some other structures of this formula and put them higher, and DFT didn't calculate them, so one may still be lower."]}, "run_times": {"this_property": ["r²SCAN single point with electric field gradients, 2 runs (16 atoms): 17 s (256 k-points) and 46 s (480 k-points) on 16 vCPUs (Intel Xeon)."]}}